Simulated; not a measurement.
{"formula": "CrCu7", "space_group": "Fm-3m", "property": "magnetocrystalline anisotropy and orbital moments", "method": {"name": "r²SCAN with spin–orbit coupling, by second variation with a local stand-in for r²SCAN's exchange–correlation kernel in the spins' response", "program": "dft", "known_error": "We haven't tested its orbital moments against measurements."}, "notes": ["Orbital moments are means over a site's atoms, within atomic spheres, in second variation, and positive where parallel to the atom's spin.", "The finest k-mesh has 432 points, with 64 empty bands and a smearing of 0.1 eV.", "An element's sites are numbered as they come in the structure.", "The remaining notes are on the crystal's structure and ground state.", "r²SCAN puts the magnetic metals Cr, Fe and Co too low in energy beside many of their compounds, so one that has been made can seem unstable, most of all where that element is among its competing phases.", "r²SCAN can give a metal moments that are too large, or that the real one lacks, and can choose the wrong order."], "structure": {"cell": {"a": 7.26}, "sites": [["Cr", "4a", 0, 0, 0], ["Cu", "4b", 0.5, 0.5, 0.5], ["Cu", "24d", 0, 0.25, 0.25]], "relaxed_in": "r²SCAN", "starting_structure": "a calculated one from the Alexandria database"}, "values": {"anisotropy_constant_MJ_per_m3": null, "spin_magnetisation_T": 0.52, "orbital_moments_μB": {"spins along a": {"Cr": -0.015, "Cu2": 0.004}}}, "ground_state": {"method": "r²SCAN", "program": "dft", "energy_above_hull_meV_per_atom": 88, "magnetic_order": "ferromagnetic"}, "notes_on_the_results": {"notes": ["Spin–orbit coupling is added to the collinear state by second variation. In r²SCAN the spin moments within atomic spheres are Cr 3.39, Cu2 0.09 μB.", "The crystal and its order are cubic, so to second order in the coupling no direction is favoured. The fourth-order constant that is left isn't calculated. In a metal it is usually some hundredths of a MJ/m³, but can be much more where an atom has a large orbital moment."]}, "run_times": {"this_property": ["r²SCAN single point with force-theorem magnetic anisotropy (8 atoms, 432 k-points, spin-polarised): 45 s on 4 vCPUs (Intel Xeon)."]}}